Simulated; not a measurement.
{"formula": "Sr2Ag4InAl3", "space_group": "P-4m2", "property": "optical response and colour of a metal", "method": {"name": "r²SCAN", "program": "dft", "known_error": "In our tests on 21 metals, its reflectance near 633 nm missed the measured one by 4 percentage points in the median, but by 19 to 28 in copper, TiN and AuAl₂, and in an earlier test by 38 in VN."}, "notes": ["The spectrum is that of independent particles, without local fields or spin–orbit coupling. The free electrons' damping isn't calculated, but taken as 0.1 eV. The transitions between bands are smeared by 0.1 eV, and their lifetimes, which would smooth peaks and dips, are left out.", "A reflectance is a flat surface's at normal incidence, and the colour is that of its mirror reflection in daylight. They and ε are means over polarisations. The film is free-standing and has that mean ε, and the sunlight is AM1.5G. The sphere is far smaller than the wavelength, and a value for a range is a mean over photon energy.", "r²SCAN puts the filled d bands of Ag too high, so any transitions from them begin too low, in a true metal by some tenths of an eV.", "The lowest plasmon is taken as the first energy at which ε₁ rises through zero with an ε₂ under 2, or under 5 if that zero is sharp. The strongest peak of energy loss can lie far higher. Over 8 eV ε₁ often grazes zero, so the plasmon can be many eV wide, and another zero could have counted. Its energy hasn't been tested against measurement."], "values": {"unscreened_plasma_energy_of_free_electrons_eV": 5.29, "least_unscreened_plasma_energy_over_polarisations_eV": 4.03, "polarisation_of_plasmon_and_onset": "across c", "lowest_plasmon_eV": 9.71, "interband_onset_eV": null, "reflectance_percent": {"450 nm": 65, "550 nm": 74, "633 nm": 73, "650 nm": 74}, "permittivity_at_633_nm": {"ε1": -14, "ε2": 13}, "interband_ε2": {"0.5 eV": 88, "0.75 eV": 46, "1 eV": 26, "1.25 eV": 23, "1.5 eV": 19, "2 eV": 12, "3 eV": 3.7, "5 eV": 4.1}, "plasmonic_quality_−ε1/ε2_at_633_nm": 1.1, "colour_CIELAB": {"L*": 88, "a*": -2, "b*": 7, "C*": 7}, "sunlight_absorbed_by_an_opaque_piece_percent": 27, "daylight_through_a_10_nm_film_percent": 36, "width_of_hyperbolic_range_eV": 0.0, "absorption_of_a_small_sphere_in_water_um2_per_um3": {"400 to 700 nm": 32, "700 to 1350 nm": 4.2}, "mean_interband_ε2_from_800_to_2500_nm": 34}, "structure": {"cell": {"a": 4.541, "c": 11.062}, "sites": [["Sr", "2g", 0, 0.5, 0.2451], ["Ag", "1a", 0, 0, 0], ["Ag", "1b", 0.5, 0.5, 0], ["Ag", "2g", 0, 0.5, 0.6454], ["In", "1c", 0.5, 0.5, 0.5], ["Al", "1d", 0, 0, 0.5], ["Al", "2g", 0, 0.5, 0.8821]], "relaxed_in": "r²SCAN", "starting_structure": "a calculated one from the Alexandria database"}, "ground_state": {"method": "r²SCAN", "program": "dft", "energy_above_hull_meV_per_atom": 72, "magnetic_order": "none"}, "notes_on_the_results": {"notes": ["The free electrons' plasma energy is 5.29 eV (5.8 across c and 4.0 along c). The plasmon is given for light polarised across c, where the crystal conducts best. With the transitions between bands, the lowest plasmon lies at 9.71 eV, where that polarisation's ε₁ rises through zero and ε₂, with the free electrons' part, is 1.2. By axis, the lowest plasmons are: none under 8 eV across c and 3.10 eV along c.", "Up to 8 eV, the mean ε₂ of the transitions between bands has a local peak of 6.5 at 3.6 eV. For light polarised across c, the ε₂ of the transitions between bands is already over 1 at 0.3 eV, the lowest energy that is looked at, so no onset is given. A clear window, in which it stays under 1 just above the plasmon, is looked for only where the plasmon lies under 5 eV.", "Between 0.5 and 5 eV, a small sphere of it in water absorbs with its most prominent peak at 3.08 eV, where its cross-section for each volume is 72 μm² per μm³ and ε is −4.1 + 4.0i for the polarisation that absorbs most. By 5 eV that cross-section has risen further, to 98. The sphere's plasmon needs ε₁ near −3.5 and a small ε₂.", "From 3.11 eV to 3.59 eV, ε₁ is negative for one polarisation and positive for another, and that is the widest of several such stretches. But to count as hyperbolic it has to be larger in size than ε₂ in both, and no such range is 0.05 eV wide. Within that stretch it comes nearest at 3.24 eV, where ε is −2.2 + 4.8i across c and 1.6 + 4.5i along c."]}, "run_times": {"this_property": ["r²SCAN single point with independent-particle optics (10 atoms, 256 k-points, 128-point k-mesh for the optics, 138 bands, k·p interpolation between the k-points): 91 s on 4 vCPUs (AMD EPYC)."]}}